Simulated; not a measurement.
{"formula": "Dy3Cu3Sb4", "space_group": "I-43d", "property": "electric field gradients and quadrupole couplings", "method": {"name": "r²SCAN", "program": "our DFT code", "known_error": "In our tests on 74 crystals, 83 quadrupole couplings of various elements lay typically 10% from the measured ones, and within 25% four times in five, though small ones can be far off."}, "notes": ["The gradients are for atoms at rest. Vzz is the tensor's principal value of largest size. A coupling is the size of eQVzz/h, for the isotope's tabulated quadrupole moment Q (Stone, IAEA, INDC(NDS)-0833, 2021).", "Spin–orbit coupling is left out, which can move the gradients at and beside Sb. In our tests it moved some heavy elements' by next to nothing, and Bi's in Bi₂Se₃ by over half.", "Any hyperfine field from the 4f moments of Dy is left out.", "The remaining notes are on the crystal's structure and ground state.", "Dy is calculated as trivalent, with its 4f electrons held in the core, so their moment and levels are left out. Its PAW file is pslibrary's, regenerated with an added f projector that was set by agreement with VASP.", "With spin–orbit coupling a gap in r²SCAN is usually too narrow, so it needn't be nearer the real one than the gap without.", "The ground state's values with spin–orbit coupling are our DFT code's without it, plus the changes that VASP finds in r²SCAN, since our DFT code can't add it with our PAW files that hold 4f electrons in the core."], "caution": "The crystal's structure or ground state is in some doubt; see the notes after the results.", "structure": {"cell": {"a": 9.536}, "sites": [["Dy", "12a", 0.375, 0, 0.25], ["Cu", "12b", 0.875, 0, 0.25], ["Sb", "16c", 0.0787, 0.0787, 0.0787]], "relaxed_in": "r²SCAN", "starting_structure": "a calculated one from the Materials Project"}, "values": {"sites": {"Dy": {"Vzz_1e21_V_per_m2": null}, "Cu": {"Vzz_1e21_V_per_m2": 0.4, "asymmetry": 0.0, "Vzz_axis": "along ⟨100⟩", "isotope": "63Cu", "quadrupole_coupling_size_MHz": 2.11, "highest_NQR_line_MHz": 1.05}, "Sb": {"Vzz_1e21_V_per_m2": -16.7, "asymmetry": 0.0, "isotope": "121Sb", "quadrupole_coupling_size_MHz": 220, "highest_NQR_line_MHz": 65.9}}}, "ground_state": {"method": "r²SCAN", "program": "our DFT code", "energy_above_hull_meV_per_atom": 0, "magnetic_order_without_4f_moments": "none"}, "notes_on_the_results": {"notes": ["In 10²¹ V/m², Vzz comes out as +7.06 (asymmetry 0.00) at Dy. That isn't given as a value, since the 4f electrons are frozen as a round shell, which leaves out their own gradient.", "Among the atoms of Cu, Vzz lies along 3 different directions.", "By Löwdin's projections, Cu's d orbitals hold 9.72 electrons, and dxy + dx²−y² − (dxz + dyz)/2 − dz² is +0.01, with z along the axis of Vzz. These counts move charge from anions to cations, so they compare only between sites with like neighbours, and to about 0.03 electron. A positive imbalance makes Vzz more positive, but uneven p orbitals, which aren't counted, often outweigh it.", "The remaining notes are on the crystal's structure and ground state.", "The ground state's band edges weren't searched for again with spin–orbit coupling, so its gap with that may be too wide.", "Without spin–orbit coupling, a narrow gap in r²SCAN of a compound of Sb, Te, Hg or Tl can be too wide as well as too narrow."]}, "run_times": {"this_property": ["Our DFT code, r²SCAN single point with electric field gradients (20 atoms, 5×5×5 k-mesh): 34 s on 4 vCPUs (AMD EPYC).", "Our DFT code, r²SCAN single point (20 atoms, 5×5×5 k-mesh): 61 s on 4 vCPUs (AMD EPYC).", "Together these used 6.3 vCPU-minutes."]}}